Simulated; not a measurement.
{"formula": "Pb(N3)Cl", "space_group": "P2_1/m", "property": "elastic stiffness", "method": {"name": "r²SCAN, from the stresses under strains of about 1% with the atoms relaxed, at 0 K", "program": "dft", "known_error": "In our tests of r²SCAN on semiconductors and insulators without moments, the bulk modulus was typically 6% from the measured one (167 crystals), and the shear modulus 4%, mostly too high (57)."}, "notes": ["The constants are the independent ones, in Voigt's notation, with x along a and y in the plane of a and b.", "The first three moduli are a polycrystal's, as Hill's means of Reuss's and Voigt's bounds, and they give the sound speeds and the Debye temperature. The hydrostatic bulk modulus is a single crystal's, in the limit of zero pressure. The minimum conductivity is Cahill's estimate of what vibrations alone would carry in the same solid fully disordered, at high temperature, and isn't the crystal's.", "An elastically stable crystal can still have unstable vibrations.", "The values leave out spin–orbit coupling.", "The remaining notes are on the crystal's structure and ground state.", "r²SCAN makes azides too stable beside N₂. So an azide can seem stable though the real one would release energy by giving off N₂.", "Without spin–orbit coupling, the gap in r²SCAN of a halide of Tl or Pb is typically about 10% too narrow.", "With spin–orbit coupling a gap in r²SCAN is usually too narrow, so it needn't be nearer the real one than the gap without."], "structure": {"cell": {"a": 5.416, "b": 4.248, "c": 7.599, "beta": 100.84}, "sites": [["Pb", "2e", 0.1668, 0.25, 0.2641], ["N", "2e", 0.1288, 0.25, 0.8777], ["N", "2e", 0.3435, 0.25, 0.8645], ["N", "2e", 0.5552, 0.25, 0.8555], ["Cl", "2e", 0.7384, 0.25, 0.4512]], "relaxed_in": "r²SCAN", "starting_structure": "a calculated one from the Open Quantum Materials Database"}, "values": {"bulk_modulus_GPa": 45.9, "shear_modulus_GPa": 20.3, "young_modulus_GPa": 53.1, "poisson_ratio": 0.31, "elastically_stable": true, "elastic_constants_GPa": {"C11": 94.3, "C12": 33.7, "C13": 27.0, "C22": 66.5, "C23": 40.2, "C33": 59.2, "C44": 29.4, "C55": 16.5, "C66": 26.0, "C15": -7.6, "C25": 1.4, "C35": -4.8, "C46": 3.0}, "density_g_per_cm3": 5.51, "hydrostatic_bulk_modulus_GPa": 44.9, "bulk_modulus_bounds_GPa": [44.9, 46.9], "shear_modulus_bounds_GPa": [18.3, 22.3], "universal_anisotropy_index": 1.2, "bulk_over_shear_modulus": 2.26, "young_moduli_along_x_y_z_GPa": [72.6, 34.3, 32.8], "linear_compressibilities_along_x_y_z_per_TPa": [6.03, 5.16, 11.1], "longitudinal_sound_speed_km_per_s": 3.64, "transverse_sound_speed_km_per_s": 1.92, "mean_sound_speed_km_per_s": 2.15, "debye_temperature_K": 248, "minimum_lattice_thermal_conductivity_W_per_m_K": 0.63}, "ground_state": {"method": "r²SCAN", "program": "dft", "energy_above_hull_meV_per_atom": 293, "magnetic_order": "none"}, "run_times": {"this_property": ["r²SCAN relaxation in a fixed cell for the elastic constants, 6 runs (10 atoms, 120 k-points): from 9 s (1 step) to 55 s (6 steps) on 4 vCPUs, summing to 3.2 min.", "r²SCAN relaxation in a fixed cell for the elastic constants, 3 runs (10 atoms, 120 k-points): from 8 s (8 steps) to 9 s (7 steps) on 16 vCPUs, summing to 26 s.", "Together these used 20 vCPU-minutes."]}}